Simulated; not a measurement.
{"formula": "WCrMnAl", "space_group": "F-43m", "property": "magnetocrystalline anisotropy and orbital moments", "method": {"name": "r²SCAN with spin–orbit coupling, by second variation with a local stand-in for r²SCAN's exchange–correlation kernel in the spins' response", "program": "dft", "known_error": "We haven't tested its orbital moments against measurements."}, "notes": ["Orbital moments are means over a site's atoms, within atomic spheres, in second variation, and positive where parallel to the atom's spin.", "The finest k-mesh has 729 points, with 42 empty bands and a smearing of 0.1 eV.", "The remaining notes are on the crystal's structure and ground state.", "r²SCAN puts the magnetic metals Cr, Fe and Co too low in energy beside many of their compounds, so one that has been made can seem unstable, most of all where that element is among its competing phases.", "r²SCAN can give a metal moments that are too large, or that the real one lacks, and can choose the wrong order."], "values": {"anisotropy_constant_MJ_per_m3": null, "spin_magnetisation_T": 0.45, "orbital_moments_μB": {"spins along a": {"W": -0.041, "Mn": 0.041, "Al": 0.008}}}, "structure": {"cell": {"a": 5.938}, "sites": [["W", "4a", 0, 0, 0], ["Cr", "4c", 0.25, 0.25, 0.25], ["Mn", "4d", 0.75, 0.75, 0.75], ["Al", "4b", 0.5, 0.5, 0.5]], "relaxed_in": "r²SCAN", "starting_structure": "a calculated one from the Open Quantum Materials Database"}, "ground_state": {"method": "r²SCAN", "program": "dft", "energy_above_hull_meV_per_atom": 128, "magnetic_order": "ferrimagnetic"}, "notes_on_the_results": {"notes": ["Spin–orbit coupling is added to the collinear state by second variation. In r²SCAN the spin moments within atomic spheres are W −0.54, Cr 1.49, Mn 1.20 μB.", "The crystal and its order are cubic, so to second order in the coupling no direction is favoured. The fourth-order constant that is left isn't calculated. In a metal it is usually some hundredths of a MJ/m³, but can be much more where an atom has a large orbital moment."]}, "run_times": {"this_property": ["r²SCAN single point with force-theorem magnetic anisotropy (4 atoms, 9×9×9 k-mesh, spin-polarised): 24 s on 4 vCPUs (AMD EPYC)."]}}